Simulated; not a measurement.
{"formula": "Hg3Te2Cl2", "space_group": "I2_13", "property": "lattice thermal conductivity", "of": {"temperature_K": 300}, "method": {"name": "the phonons' Boltzmann equation with three-phonon, four-phonon and isotope scattering, and wave-like tunnelling between branches, on forces from r²SCAN+rVV10", "program": "The DFT code, phono3py 4.13 and FourPhonon 1.3, with our own scripts for the force constants", "known_error": "In our tests near 300 K, some in PBEsol, crystals that were too anharmonic for this method or had imaginary modes came out at 0.3 to 4 times the measured value."}, "notes": ["Wavevectors q are in the reciprocal axes of the conventional cell.", "The values leave out spin–orbit coupling.", "The remaining notes are on the crystal's structure and ground state.", "The gap in r²SCAN+rVV10 is typically 20 to 30% too narrow, by our tests."], "caution": "Some of these results are doubtful; see the notes after them.", "structure": {"cell": {"a": 9.312}, "sites": [["Hg", "12b", 0.3129, 0, 0.25], ["Te", "8a", 0.2861, 0.2861, 0.2861], ["Cl", "8a", 0.0272, 0.0272, 0.0272]], "relaxed_in": "r²SCAN+rVV10", "starting_structure": "a measured one from the Crystallography Open Database"}, "values": {"conductivity_W_per_m_K": null}, "ground_state": {"method": "r²SCAN+rVV10", "program": "dft", "energy_above_hull_meV_per_atom": 0, "magnetic_order": "none"}, "notes_on_the_results": {"notes": ["The conductivity isn't settled, since at 300 K the calculated widths of its phonons are on average 31.2% of their frequencies, counting none as over 100%, and we trust this perturbation theory only up to 8%. Without four-phonon scattering, whose calculated rates are unsure once they are so high, the mean width would be 13.6%. The fitted force constants give no imaginary phonon.", "The solution itself came to 0.22 W/(m K), as a mean over directions. That and the figures below may be far off, and count as no values. In our tests, crystals that were too anharmonic mostly came out at 0.4 to 0.9 times their measured conductivities, but CuI at 4 times. The force constants were fitted to the forces in 86 randomly displaced supercells, with Born charges found by perturbation theory with r²SCAN.", "The heat capacity is 1.41 MJ/(m³ K). In displacements as large as classical thermal motion's, the cubic forces are 22% of the harmonic ones. The strongest bonds set that figure, which says little of a loosely held atom. Over all the modes, most of which carry little heat, the phonons' widths are on average 31.2% of their frequencies, and would be 13.6% without four-phonon scattering. Four-phonon collisions make 56% of the scattering of those that carry the heat.", "Half of the heat is carried by phonons below 25 cm⁻¹, and nine tenths below 115, in a spectrum that reaches 189 and whose widest gap runs from 146 to 173. Half is carried by free paths of over 0.35 nm, in modes that hold 4.1% of the heat capacity. Half is carried by phonons that are faster than 0.66 km/s, and half by those that live longer than 0.66 ps. These medians follow whichever modes still carry the heat, so more scattering can raise them.", "By frequency, in steps of 20 cm⁻¹ from zero, the shares of the heat are 44, 20, 10, 5, 6, 6 and 6%, with 3% above 140. By branch, counted from the lowest at each wavevector, the first 6 carry 10, 23, 5, 7, 3 and 6%, and the other 36 together 47%.", "These are the 8 modes with the largest shares of the heat on this mesh of 729 wavevectors, each with its number of equivalent wavevectors, its frequency, speed and lifetime, and their joint share: branch 2 at q = (1/9, 1/9, 0), ×12, 6 cm⁻¹, 1.0 km/s, 16 ps, 15.1%; branch 1 at q = (1/9, 1/9, 0), ×12, 6 cm⁻¹, 1.0 km/s, 6.6 ps, 6.2%; branch 2 at q = (2/9, 0, 0), ×6, 8 cm⁻¹, 0.98 km/s, 11 ps, 3.7%; branch 6 at q = (2/9, 1/9, 1/9), ×24, 20 cm⁻¹, 1.8 km/s, 0.44 ps, 1.8%; branch 2 at q = (2/9, 1/9, 1/9), ×24, 10 cm⁻¹, 0.90 km/s, 1.2 ps, 1.3%; branch 1 at q = (2/9, 1/9, 1/9), ×24, 9 cm⁻¹, 0.60 km/s, 2.1 ps, 1.0%; branch 1 at q = (2/9, 0, 0), ×6, 7 cm⁻¹, 0.76 km/s, 4.4 ps, 0.9%; branch 4 at q = (1/9, 1/9, 0), ×12, 12 cm⁻¹, 1.2 km/s, 0.73 ps, 0.9%. The modes nearest Γ also stand for the longer waves that the mesh misses, so their shares, and those of the lowest frequencies, depend on the mesh. The four-phonon rates are sampled at random, so the lifetime and share of a mode that is scattered mostly that way can be far off.", "It would be 38% higher without four-phonon scattering, the same with one isotope of each element, and the same by relaxation times, which treat every collision as resisting the flow. Tunnelling between modes gives 84% of it, or 0.18 W/(m K), which is left out of the shares of the heat above. In grains of 100 nm, whose walls scatter every phonon, it is 0.22 W/(m K), or 100% as much. That includes 0.18 W/(m K) of tunnelling, which was calculated again with the walls' scattering added to the modes' widths. Of the heat in those grains, tunnelling aside, half is carried below 27 cm⁻¹ and nine tenths below 117, and the lowest three branches carry 35%. Tunnelling isn't calculated again for the mean values without four-phonon scattering and with one isotope of each element, but is held at 0.18 W/(m K).", "By the fitted force constants, the lowest optical mode at Γ is 13 cm⁻¹, with 98% of its kinetic energy on Hg; and the lowest mode of the waves that double the cell, at N, is 11 cm⁻¹, moving the atoms mostly across the wavevector, with 96% of its kinetic energy on Hg. Under 40 cm⁻¹ the fit can be off by tens of cm⁻¹, and can hide a weak instability. A mode can be low because its atoms are heavy, so these shares needn't show which atom is held most loosely.", "At 300 K its phonons are strongly damped. Heat then also shifts their frequencies, which is left out, and can change the value by a third or more.", "A separate calculation of its harmonic spectrum, by frozen waves, found no imaginary mode at its own wavevectors.", "The remaining notes are on the crystal's structure and ground state.", "An estimate puts this formula's other structure higher. It rests on a stored DFT result in the DFT code's r²SCAN, shifted by a fit to the scale of the DFT code's r²SCAN+rVV10. Only the shift depends on a structure that a learned potential relaxed."]}, "run_times": {"this_property": ["Drawing of randomly displaced supercells: 1 s on 4 vCPUs (AMD EPYC).", "r²SCAN+rVV10 single point, 78 runs: from 8 s (42 atoms, 4 k-points) to 45 s (70 atoms, 2×2×2 k-mesh) on 16 vCPUs (AMD EPYC), summing to 20 min.", "r²SCAN+rVV10 single point, 12 runs: from 17 s (42 atoms, 2 k-points) to 38 s (70 atoms, 1 k-point) on 4 vCPUs (AMD EPYC), summing to 5.5 min.", "r²SCAN DFPT permittivity and Born charges with their ground state (14 atoms, 32 k-points, 108-point k-mesh for the density and further k-points of its own for the field's response): 58 s on 16 vCPUs (AMD EPYC).", "phono3py and FourPhonon, phonon Boltzmann transport with three-phonon scattering and randomly sampled four-phonon processes, after a fit of force constants to given forces (14 atoms, 729 three-phonon q-points): 3.0 min on 16 vCPUs (AMD EPYC).", "Together these used 6.7 vCPU-hours."]}}